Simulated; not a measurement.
{"formula": "SrPtGaGe2", "space_group": "I-4m2", "property": "plasma frequency and Fermi velocity", "method": {"name": "r²SCAN", "program": "The DFT code and BoltzTraP2 26.3.1", "known_error": "In our tests on 28 metals, its plasma frequencies missed the measured ones by 13% in the median and were mostly too high, most of all in the magnets Fe and FeSn, at 1.7 and 2.6 times the measured."}, "notes": ["BoltzTraP2 interpolated the bands from 444 irreducible k-points. The sums over the Fermi surface are at 300 K, without spin–orbit coupling. The plasma frequency is Drude's, unscreened. All electrons are taken to have one mean free path λ, which isn't calculated. Correlations that make electrons heavier are left out."], "structure": {"cell": {"a": 4.354, "c": 10.642}, "sites": [["Sr", "2a", 0, 0, 0], ["Pt", "2c", 0, 0.5, 0.25], ["Ga", "2d", 0, 0.5, 0.75], ["Ge", "4e", 0, 0, 0.3783]], "relaxed_in": "r²SCAN", "starting_structure": "a calculated one from the Alexandria database"}, "values": {"plasma_frequency_eV": 4.28, "rms_fermi_velocity_1e5_m_per_s": 7.43, "resistivity_times_mean_free_path_1e-16_ohm_m2": 20.8, "lowest_plasma_frequency_eV": 3.13, "highest_plasma_frequency_eV": 4.75, "resistivity_times_mean_free_path_along_best_axis_1e-16_ohm_m2": 17.4, "resistivity_times_mean_free_path_along_worst_axis_1e-16_ohm_m2": 33.6}, "ground_state": {"method": "r²SCAN", "program": "dft", "energy_above_hull_meV_per_atom": 99, "magnetic_order": "none"}, "notes_on_the_results": {"notes": ["The plasma frequency is 4.75 eV in the ab plane and 3.13 along c, with a root mean square of 4.28. On their own k-mesh, these sums have 0.26 states per eV and atom at the Fermi level.", "The resistivity times λ is 17.4 × 10⁻¹⁶ Ω m² in the ab plane and 33.6 along c, with a harmonic mean of 20.8."]}, "run_times": {"this_property": ["r²SCAN single point with band energies, 4 runs (5 atoms, 512 k-points): from 17 s (bands at 89 k-points) to 40 s (bands at 320 k-points) on 4 vCPUs (AMD EPYC), summing to 1.9 min.", "r²SCAN single point with band energies (5 atoms, 512 k-points, bands at 444 k-points): 14 s on 16 vCPUs (AMD EPYC).", "BoltzTraP2, band interpolation and Boltzmann transport, 3 runs (5 atoms, 3 bands): from 7 s (89 irreducible k-points) to 8 s (444 irreducible k-points) on 4 vCPUs (Intel Xeon), summing to 22 s.", "Together these used 13 vCPU-minutes."]}}